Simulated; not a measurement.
{"formula": "Na2SnTeO6", "space_group": "P2_1/c", "property": "phonon spectrum", "method": {"name": "harmonic phonons by finite displacements in r²SCAN", "program": "The DFT code for the forces and phonopy 4.13 for the interpolation, with our own scripts for the force constants and sums", "known_error": "In our tests of r²SCAN on insulators without moments, the highest optical frequency at Γ, without any longitudinal shift, was typically 1.3% from the measured one (91 crystals) and the entropy at 298 K 1.2% (62), with nine in ten within about 6 and 4%, but one soft polar mode was 30% too low."}, "notes": ["The force constants are from frozen waves at 8 distinct wavevectors, on a superlattice that is at least 10 Å across.", "The LO–TO splitting is from Born charges and ε∞ found by perturbation theory with r²SCAN.", "The optical frequencies at Γ are without the shift of the longitudinal modes.", "The sums over the modes are given whether or not the crystal survives to each temperature, and leave out anharmonicity and thermal expansion.", "An instability between the calculated wavevectors could be missed, as could a weak one to a uniform strain.", "The Debye temperature is that of a Debye spectrum with the same mean frequency, and can lie far from the usual one, which rests on the sound waves.", "The dispersion's lines are in the reciprocal axes of the conventional cell, and run from Γ up to the wave that doubles the primitive cell. A point with * is interpolated, which is least sure for the lowest branches, and can make a real mode imaginary. At ζ = 0 the longitudinal modes have their shift for that direction.", "Wavevectors q are in the reciprocal axes of the conventional cell.", "The values leave out spin–orbit coupling.", "The remaining notes are on the crystal's structure and ground state.", "A real form can lie above another if it is made at high pressure or temperature. DFT can also misrank two forms, as r²SCAN puts rutile above anatase, and hcp Co above bcc.", "The gap of an oxide of Zn, Cd, In or tetravalent Sn in r²SCAN is often half the real one."], "structure": {"cell": {"a": 5.405, "b": 5.483, "c": 9.41, "beta": 125.07}, "sites": [["Na", "4e", 0.2406, 0.0409, 0.7498], ["Sn", "2a", 0, 0, 0], ["Te", "2d", 0.5, 0, 0.5], ["O", "4e", 0.1664, 0.1966, 0.4547], ["O", "4e", 0.2601, 0.7131, 0.4526], ["O", "4e", 0.3487, 0.0251, 0.2589]], "relaxed_in": "r²SCAN", "starting_structure": "a measured one from the Crystallography Open Database"}, "values": {"has_imaginary_modes": false, "highest_frequency_cm-1": 817, "optical_frequencies_at_gamma_cm-1": [107, 108, 141, 147, 155, 161, 168, 175, 177, 182, 183, 184, 196, 206, 207, 209, 221, 228, 232, 234, 236, 236, 241, 252, 267, 273, 291, 292, 293, 308, 317, 337, 340, 376, 376, 384, 389, 396, 405, 408, 442, 445, 452, 464, 479, 583, 583, 588, 687, 688, 691, 696, 701, 708, 769, 794, 806], "highest_longitudinal_frequency_at_gamma_cm-1": 814, "frequencies_at_zone_boundary_cm-1": {"q = (0, 0, 1/2)": [75, 75, 78, 78, 133, 133, 153, 153, 164, 164, 177, 177, 181, 181, 201, 201, 204, 204, 216, 216, 229, 229, 232, 232, 246, 246, 256, 256, 275, 275, 301, 301, 320, 320, 341, 341, 378, 378, 385, 385, 402, 402, 445, 445, 455, 455, 467, 467, 585, 585, 635, 635, 688, 688, 705, 705, 790, 790, 807, 807], "q = (1/2, 1/2, 1/2)": [101, 101, 106, 106, 147, 147, 147, 147, 154, 154, 163, 163, 170, 170, 193, 193, 196, 196, 223, 223, 224, 224, 237, 237, 240, 240, 262, 262, 297, 297, 308, 308, 314, 314, 354, 354, 370, 370, 402, 402, 409, 409, 432, 432, 457, 457, 481, 481, 586, 586, 689, 689, 695, 695, 697, 697, 771, 771, 793, 793], "q = (1/2, 0, 1/2)": [104, 104, 117, 117, 136, 136, 150, 150, 155, 155, 157, 157, 186, 186, 199, 199, 206, 206, 215, 215, 226, 226, 234, 234, 245, 245, 251, 251, 291, 291, 293, 293, 327, 327, 353, 353, 365, 365, 392, 392, 394, 394, 430, 430, 465, 465, 482, 482, 620, 620, 638, 638, 650, 650, 693, 693, 795, 795, 811, 811], "q = (0, 1/2, 0)": [106, 106, 116, 116, 132, 132, 147, 147, 165, 165, 170, 170, 179, 179, 184, 184, 200, 200, 226, 226, 234, 234, 240, 240, 247, 247, 274, 274, 280, 280, 308, 308, 311, 311, 346, 346, 363, 363, 404, 404, 419, 419, 420, 420, 434, 434, 471, 471, 619, 619, 651, 651, 664, 664, 693, 693, 793, 793, 810, 810], "q = (1/2, 0, 0)": [110, 116, 121, 122, 130, 133, 134, 141, 153, 167, 169, 169, 189, 192, 195, 197, 198, 204, 220, 222, 224, 228, 229, 240, 242, 256, 256, 259, 265, 270, 306, 309, 325, 331, 349, 350, 362, 362, 377, 381, 399, 404, 425, 434, 465, 467, 476, 476, 635, 641, 642, 647, 650, 652, 654, 661, 800, 800, 816, 817], "q = (0, 1/2, 1/2)": [116, 116, 124, 124, 131, 131, 137, 137, 149, 149, 168, 168, 194, 194, 204, 204, 211, 211, 222, 222, 232, 232, 239, 239, 252, 252, 262, 262, 278, 278, 299, 299, 312, 312, 354, 354, 377, 377, 380, 380, 411, 411, 427, 427, 453, 453, 455, 455, 643, 643, 653, 653, 654, 654, 662, 662, 798, 798, 816, 816], "q = (1/2, 1/2, 0)": [121, 121, 122, 122, 135, 135, 146, 146, 158, 158, 163, 163, 164, 164, 181, 181, 201, 201, 215, 215, 230, 230, 236, 236, 260, 260, 268, 268, 299, 299, 308, 308, 316, 316, 354, 354, 368, 368, 383, 383, 415, 415, 424, 424, 466, 466, 473, 473, 628, 628, 636, 636, 692, 692, 695, 695, 783, 783, 799, 799]}, "dispersion_cm-1": {"(ζ, 0, 0)": {"ζ = 0": [0, 0, 0, 107, 110, 141, 147, 158, 161, 168, 175, 177, 183, 183, 184, 196, 206, 207, 211, 221, 228, 232, 236, 236, 241, 252, 264, 271, 273, 291, 293, 305, 308, 317, 337, 340, 376, 377, 384, 389, 404, 408, 442, 445, 452, 464, 476, 479, 583, 583, 588, 687, 688, 691, 700, 701, 769, 794, 806, 813], "ζ = 1/4*": [74, 79, 110, 117, 122, 135, 144, 147, 162, 162, 166, 169, 183, 184, 192, 197, 199, 206, 212, 214, 220, 222, 234, 247, 249, 255, 263, 273, 273, 286, 293, 296, 320, 324, 338, 348, 370, 380, 383, 387, 394, 398, 433, 443, 456, 469, 476, 477, 602, 606, 608, 666, 676, 677, 681, 688, 789, 803, 806, 816], "ζ = 1/2": [110, 116, 121, 122, 130, 133, 134, 141, 153, 167, 169, 169, 189, 192, 195, 197, 198, 204, 220, 222, 224, 228, 229, 240, 242, 256, 256, 259, 265, 270, 306, 309, 325, 331, 349, 350, 362, 362, 377, 381, 399, 404, 425, 434, 465, 467, 476, 476, 635, 641, 642, 647, 650, 652, 654, 661, 800, 800, 816, 817]}, "(0, ζ, 0)": {"ζ = 0": [0, 0, 0, 107, 108, 141, 148, 155, 166, 168, 175, 177, 182, 183, 184, 196, 206, 209, 210, 225, 228, 232, 235, 236, 236, 252, 262, 267, 281, 291, 292, 293, 313, 317, 340, 372, 376, 384, 389, 396, 405, 408, 409, 442, 445, 452, 464, 488, 583, 583, 588, 687, 691, 696, 701, 708, 769, 794, 806, 810], "ζ = 1/4*": [59, 68, 100, 119, 128, 138, 142, 148, 159, 162, 168, 174, 177, 183, 189, 190, 195, 210, 218, 227, 227, 231, 238, 242, 251, 251, 260, 277, 279, 286, 298, 303, 307, 318, 342, 361, 368, 369, 395, 401, 412, 412, 418, 429, 439, 447, 465, 482, 592, 606, 613, 661, 688, 693, 695, 697, 782, 799, 801, 812], "ζ = 1/2": [106, 106, 116, 116, 132, 132, 147, 147, 165, 165, 170, 170, 179, 179, 184, 184, 200, 200, 226, 226, 234, 234, 240, 240, 247, 247, 274, 274, 280, 280, 308, 308, 311, 311, 346, 346, 363, 363, 404, 404, 419, 419, 420, 420, 434, 434, 471, 471, 619, 619, 651, 651, 664, 664, 693, 693, 793, 793, 810, 810]}, "(0, 0, ζ)": {"ζ = 0": [0, 0, 0, 107, 112, 141, 147, 157, 161, 168, 175, 177, 183, 184, 192, 196, 206, 207, 210, 221, 228, 232, 236, 236, 241, 252, 264, 273, 277, 292, 293, 302, 308, 317, 337, 340, 376, 380, 389, 389, 402, 408, 442, 445, 452, 460, 464, 479, 583, 583, 588, 688, 688, 691, 701, 708, 769, 794, 806, 810], "ζ = 1/4*": [40, 42, 77, 99, 103, 141, 147, 160, 167, 171, 177, 178, 179, 186, 194, 198, 200, 208, 210, 216, 226, 226, 236, 236, 247, 251, 263, 264, 273, 283, 297, 306, 311, 320, 338, 342, 376, 380, 386, 388, 401, 405, 442, 447, 450, 461, 462, 475, 584, 587, 598, 673, 688, 688, 702, 707, 776, 799, 802, 809], "ζ = 1/2": [75, 75, 78, 78, 133, 133, 153, 153, 164, 164, 177, 177, 181, 181, 201, 201, 204, 204, 216, 216, 229, 229, 232, 232, 246, 246, 256, 256, 275, 275, 301, 301, 320, 320, 341, 341, 378, 378, 385, 385, 402, 402, 445, 445, 455, 455, 467, 467, 585, 585, 635, 635, 688, 688, 705, 705, 790, 790, 807, 807]}}, "density_of_states": {"bin_width_cm-1": 50, "percent_of_modes": [0, 2, 10, 15, 15, 9, 7, 9, 7, 6, 0, 1, 4, 8, 0, 3, 3]}, "mean_frequency_cm-1": 353, "mean_frequency_by_element_cm-1": {"Na": 211, "Sn": 214, "Te": 266, "O": 438}, "debye_temperature_of_the_mean_frequency_K": 677, "widest_gap_cm-1": 95, "branch_groups": [{"branches": 48, "range_cm-1": [0, 488], "kinetic_energy_percent": {"O": 51, "Na": 25, "Sn": 12, "Te": 12}}, {"branches": 8, "range_cm-1": [583, 708], "kinetic_energy_percent": {"O": 96}}, {"branches": 4, "range_cm-1": [769, 817], "kinetic_energy_percent": {"O": 96}}], "zero_point_energy_meV_per_atom": 65.6, "vibrational_free_energy_meV_per_atom": {"50 K": 66, "100 K": 64, "200 K": 56, "298 K": 40, "600 K": -46, "1000 K": -215}, "vibrational_entropy_J_per_K_mol_atoms": {"50 K": 0.8, "100 K": 4.1, "200 K": 12.2, "298 K": 19.2, "600 K": 34.2, "1000 K": 46.4}, "isochoric_heat_capacity_J_per_K_mol_atoms": {"50 K": 2.2, "100 K": 8.0, "200 K": 15.5, "298 K": 19.3, "600 K": 23.1, "1000 K": 24.3}, "isochoric_specific_heat_at_298_K_J_per_g_K": 0.496, "mean_on_site_force_constant_N_per_m": {"Na": 66, "Sn": 402, "Te": 720, "O": 221}, "rms_displacement_along_one_axis_at_298_K_Å": {"Na": 0.1, "Sn": 0.053, "Te": 0.048, "O": 0.082}, "rms_displacement_along_one_axis_at_0_K_Å": {"Na": 0.062, "Sn": 0.029, "Te": 0.026, "O": 0.057}, "rms_displacement_by_axis_at_298_K_Å": {"Na": {"a": 0.095, "b": 0.1, "c": 0.101}, "Sn": {"a": 0.053, "b": 0.052, "c": 0.053}, "Te": {"a": 0.049, "b": 0.048, "c": 0.049}, "O": {"a": 0.08, "b": 0.084, "c": 0.082}}}, "ground_state": {"method": "r²SCAN", "program": "dft", "energy_above_hull_meV_per_atom": 43, "magnetic_order": "none"}, "notes_on_the_results": {"notes": ["The zone's boundary is listed only where a wave doubles the cell. The softest mode there has 34% of its kinetic energy on Te, 33% on Sn and 24% on O, and moves the atoms mostly along a.", "The remaining notes are on the crystal's structure and ground state.", "The crystal lies 43 meV per atom above another structure of this formula, one from our own calculations in space group R3."]}, "run_times": {"this_property": ["r²SCAN single point, 145 runs: from 8 s (20 atoms, 128 k-points) to 34 s (40 atoms, 4×4×4 k-mesh) on 16 vCPUs (AMD EPYC), summing to 59 min.", "r²SCAN DFPT permittivity and Born charges with their ground state (20 atoms, 72 k-points, further k-points of its own for the field's response): 1.7 min on 4 vCPUs (AMD EPYC 9R45).", "phonopy, phonon spectrum and thermal properties from given force constants (20 atoms): 8 s on 4 vCPUs (AMD EPYC).", "phonopy, phonon density of states from given force constants (20 atoms): 4 s on 4 vCPUs (AMD EPYC).", "phonopy, phonon dispersion from given force constants (20 atoms): 2 s on 4 vCPUs (AMD EPYC).", "Together these used 16 vCPU-hours."]}}